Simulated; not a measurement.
{"series": "Ti(cyclo[CCHCHCHCHCH])* → Ti* + cyclo[CCHCHCHCHCH]*, on the clean faces of conductors", "what_changes": "the face", "about": "These values are gathered from the members' own records, and the series may have further members that aren't given here. A pair of members is compared in the methods that have both. The methods disagree on it if two put it in opposite orders, each by more than any stated margin, and it's otherwise too close to tell if one is within that margin. Signs are counted likewise. A percentage is null where the mean size is within the margin. Agreement between methods doesn't show that they're right.", "quantities": [{"quantity": "the reaction's energy, in eV", "methods_and_checks": ["Plane-wave PAW DFT. rev-vdW-DF2 made the structures and vibrations, from starts that learned potentials proposed, and r²SCAN+rVV10, optB88-vdW and RPBE are single points on those structures. optB88-vdW is close kin to rev-vdW-DF2, so their agreement shows little, and RPBE has no dispersion, so it binds large fragments too weakly. A star marks what is adsorbed. Each fragment is alone in its cell on a clean face, where a film that grows is crowded and rough. Energies are electronic, with no zero-point energy unless they say so. Against 9 binding energies of H, O and small molecules on Ru, Rh and Ir, derived from measurements, the mean absolute error was 0.33 eV (29% of the mean size) in rev-vdW-DF2, 0.49 (43%) in r²SCAN+rVV10, 0.33 (29%) in optB88-vdW and 0.29 (25%) in RPBE. In rev-vdW-DF2, all of them were too strong. RPBE's error is mostly that of NH₃ and two alkanes, which it binds too weakly or not at all. In rev-vdW-DF2, 7 differences between them of over 0.2 eV (0.61 on average) were 25% off, and 100% had the right sign. So rev-vdW-DF2 missed our pass mark (0.2 eV and 25%, with differences under 50% off and 85% right in sign). Trends between faces are barely tested. No measured case had a halogen, a precursor or a large ligand, or was on Mo or a compound. In all 26 whole reactions that were checked against tabulated enthalpies (of metal halides, carbonyls and RuO₄), all four methods put the way from the gaseous precursor to the film too far uphill, by a mean 1.6 to 1.9 eV a molecule (47% to 57% of the mean size). Their spread doesn't show this error, and how it's shared among the steps is unknown."], "members": [{"member": "Al₃Ti(110)", "note": "Ti(cyclo[CCHCHCHCHCH])* has a moment in r²SCAN+rVV10 that differs from rev-vdW-DF2's by over 2 μB, so that energy may include the slab's own magnetism.", "rev-vdW-DF2": 1.56, "r²SCAN+rVV10": 1.59, "optB88-vdW": 1.47, "RPBE": 1.24}, {"member": "C49-TiSi₂(021)", "rev-vdW-DF2": 0.94, "r²SCAN+rVV10": 0.95, "optB88-vdW": 0.86, "RPBE": 0.76}, {"member": "C54-TiSi₂(111)", "rev-vdW-DF2": 0.99, "r²SCAN+rVV10": 0.9, "optB88-vdW": 0.93, "RPBE": 0.85}, {"member": "C54-TiSi₂(131)", "rev-vdW-DF2": 0.74, "r²SCAN+rVV10": 0.84, "optB88-vdW": 0.66, "RPBE": 0.83}, {"member": "TiN(100)", "rev-vdW-DF2": 1.75, "r²SCAN+rVV10": 1.94, "optB88-vdW": 1.65, "RPBE": 1.5}, {"member": "TiSi(210)", "rev-vdW-DF2": 1.95, "r²SCAN+rVV10": 1.89, "optB88-vdW": 1.78, "RPBE": 1.75}, {"member": "Ti₅Si₃(0001)", "note": "Ti(cyclo[CCHCHCHCHCH])* has no spin in r²SCAN+rVV10, which would make the slab a stronger magnet. Its energy includes rev-vdW-DF2's change with spin less the clean slab's, of -0.06 eV. Ti(cyclo[CCHCHCHCHCH])* had the program's warning on its electronic state: unconfirmed state. Ti* has no spin in r²SCAN+rVV10, which would make the slab a stronger magnet. Its energy includes rev-vdW-DF2's change with spin less the clean slab's, of -0.09 eV. cyclo[CCHCHCHCHCH]* has no spin in r²SCAN+rVV10, which would make the slab a stronger magnet. Its energy includes rev-vdW-DF2's change with spin less the clean slab's, of -0.02 eV. cyclo[CCHCHCHCHCH]* had the program's warning on its electronic state: unconfirmed state.", "rev-vdW-DF2": 0.35, "r²SCAN+rVV10": 0.39, "optB88-vdW": 0.33, "RPBE": 0.23}, {"member": "γ-TiAl(110)", "note": "Ti* has a moment, but r²SCAN+rVV10 would make the whole slab a magnet. So that method ran without spin, and its energy includes rev-vdW-DF2's change with spin, of -0.03 eV.", "rev-vdW-DF2": 1.77, "r²SCAN+rVV10": 1.97, "optB88-vdW": 1.68, "RPBE": 1.46}]}, {"quantity": "the barrier, as the rise from the reactants to the highest of them, the top and the products, in eV"}]}